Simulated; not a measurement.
{"formula": "La2Ag2Al", "space_group": "C2/m", "property": "magnetic ground state among collinear orders", "method": {"name": "r²SCAN", "program": "dft", "known_error": "On metals with no moment on V to Ni or in an f shell in our tests, it told rightly whether a magnet has a net moment or is an antiferromagnet in 4 of 7, gave moments to 7 of 18 that have no magnetic order, and made weak magnets' moments several times too large. Its competing phases and elements may have used any of our builds. Put on one zero, their energies agreed within 0.13 meV per atom in nine of ten, but about one magnetic run in fifty ended in another state."}, "notes": ["The moments are spins alone, and a site's is that within a sphere whose radius is about 0.4 of its atom's shortest bond.", "A label such as La1 counts that element's sites, in the structure's order."], "caution": "Some of these results are doubtful; see the notes after them.", "structure": {"cell": {"a": 11.242, "b": 4.62, "c": 11.384, "beta": 117.59}, "sites": [["La", "4i", 0.0156, 0, 0.3411], ["La", "4i", 0.1981, 0, 0.1122], ["Ag", "4i", 0.3523, 0, 0.4377], ["Ag", "4i", 0.4934, 0, 0.121], ["Al", "4i", 0.2731, 0, 0.6479]], "relaxed_in": "r²SCAN", "starting_structure": "a calculated one from the Alexandria database"}, "values": {"magnetic_order": "antiferromagnetic", "kind_of_order_is_decided_in_this_method": true, "net_moment_μB_per_formula_unit": 0.0, "site_moments_μB": {"La1": [0.03, -0.03], "La2": [0.01, -0.01]}, "list_of_orders": [{"order": "the ground state's order (spins opposed in none of the La1–La1 pairs at 3.79 Å and all at 4.62 Å)", "energy_meV_per_magnetic_atom": -4.2}, {"order": "spins opposed in all of the La1–La1 pairs at 3.79 Å and all at 4.62 Å", "energy_meV_per_magnetic_atom": -3.9}, {"order": "spins opposed in all of the La2–La2 pairs at 3.98 Å and none at 4.00 Å", "energy_meV_per_magnetic_atom": -3.5}, {"order": "parallel spins", "energy_meV_per_magnetic_atom": 0}]}, "ground_state": {"method": "r²SCAN", "program": "dft", "energy_above_hull_meV_per_atom": 52}, "notes_on_the_results": {"notes": ["By their coarse meshes of k-points, the list's energies can be several meV off.", "Spins are parallel out to 3.79 Å, and opposed in all of the La1–La1 pairs at 4.62 Å and in half at 5.34 Å. Each spin is spread over several atoms or lies between them. The spin density's absolute value adds up to 0.41 μB per formula unit, and the moments within atomic spheres, without their signs, to 0.04. The state that counts as parallel spins has a net moment of 0.34 μB per formula unit. DFT often gives a metal weak moments that the real one lacks, so this one's may not be real.", "This is the lowest state found from 17 collinear starts. The list's distances and energies, per magnetic atom, are from rougher runs with fewer k-points, on the structure relaxed from parallel spins. With the full k-points, and relaxed only where that promised a gain, this state lies 4.4 meV per magnetic atom below parallel spins. Relaxing this order promised next to no gain, so its structure is the one to which the parallel start relaxed. Most of the moment lies outside the spheres of the atoms that count as magnetic, so these energies aren't couplings between those atoms' spins. The list leaves out the starts that lost their opposed spins, or that were compared only on other k-points, and some higher states. The atoms that count as magnetic here are half of the La.", "Another opposed order of its spins, which wasn't relaxed, may lie as low, and would have somewhat different moments and bands."]}}